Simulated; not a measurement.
{"material": "Cmcm CaAg(001) on Fm-3m Co₂FeGa(110)", "family": "joints between two conductors", "design": {"substrate": "Co2FeGa", "film": "CaAg", "fit": 1}, "method": "One abrupt interface between two stoichiometric slabs in vacuum, at 0 K, with the film strained to the substrate. Indices are on the axes of each space group's standard setting. Each crystal was relaxed beforehand in r²SCAN+rVV10 in VASP. The learned potential PET-MAD ranked its faces and endings, and with D3 chose the arrangement, and but for magnetic metals and some other magnets set the film's thinning and inner displacements and each slab's far face, which DFT holds as they are. r²SCAN+rVV10 in our DFT code (PAW, 480 eV, dipole correction) relaxed up to 6 Å on each side of the interface, and the same atoms of each slab alone, for up to three pairs of endings. The values are those of the pair with the highest work of separation less the cost of its two cuts, which is the potential's less what the bare slabs gain in DFT.", "check_against_measurements": {"summary": "The works were compared with published values for 30 pairs. The 6 pairs of solid elements, whose values rest on estimated surface energies, were 0.27 J/m² off (root mean square), but the 24 of a metal on a carbide, nitride or boride, mostly measured as liquid drops and then raised by 28% (the median by which the solid metals' calculated surface energies exceed their liquids' measured surface tensions), were 1.3 J/m² too high on average, and their differences hardly beat predicting none (1.15 against 1.26 J/m²). The work functions of 41 faces, nearly all of elements, were 0.31 eV off, and 0.11 eV too low on average. Works between other compounds, and the distance, are unchecked. About a fifth of the library was added after this comparison: most of its magnets, ordered alloys and semimetals, every crystal of over 24 atoms, and those with Pr, Nd or a noble gas.", "properties": {"work of separation": {"bar": "missed, with an error in a change of 1.18 J/m², against a bar of 0.45 and 1.44 for predicting no change", "least_change_taken_as_resolved": "1.45 J/m²"}, "contact potential": {"bar": "missed, with an error in a change of 0.41 eV, against a bar of 0.30 and 0.82 for predicting no change", "least_change_taken_as_resolved": "0.45 eV"}}}, "warnings": ["r²SCAN often makes a magnetic metal's moments too large, as it may Co₂FeGa's.", "Nothing tests how far the two crystals would react in time, or whether this interface could be grown. Other faces, endings or oxygen contents can give very different values."], "substrate": {"formula": "Co2FeGa", "space_group": "Fm-3m", "lattice_lengths_A": [5.653, 5.653, 5.653], "face": "(110)", "cells_in_the_ending": 1, "outer_planes_before_relaxing": "Co₂FeGa, Co₂FeGa at 2.0 Å", "on_the_relaxed_bare_face": "each element's outermost atom lies at a depth of 0.0 Å for Ga, 0.1 Å for Co and 0.2 Å for Fe", "bare_work_function_eV": 4.74}, "film": {"formula": "CaAg", "space_group": "Cmcm", "lattice_lengths_A": [3.979, 11.276, 4.695], "face": "(001)", "cells_in_the_ending": 1, "outer_planes_before_relaxing": "CaAg, CaAg at 2.3 Å", "on_the_relaxed_bare_face": "each element's outermost atom lies at a depth of 0.0 Å for Ca and 0.0 Å for Ag", "note": "The lattice lengths are the unstrained crystal's, and the bare levels the strained film's.", "bare_work_function_eV": 3.19}, "fit": "2 cells of CaAg(001) on 2 of Co₂FeGa(110), with [100] along [1-10], in 45.2 Å² and 68 atoms; the film is strained by +0.4% and +0.3% in the plane and −0.6% along its normal", "values": {"work_of_separation_J_per_m2": 2.2, "shortest_distance_across_A": 2.69, "contact_potential_eV": -1.55}, "standard_errors": {}, "definitions": {"work_of_separation_J_per_m2": "The energy to part the interface into two relaxed slabs, with the film still strained.", "shortest_distance_across_A": "The shortest distance between an atom of the substrate and one of the film.", "contact_potential_eV": "The film's work function less the substrate's, on the bare faces that join."}, "search": ["the learned potential PET-MAD, with D3's dispersion, relaxed 32 placings, and has a work of separation of 2.31 J/m² for this one", "Co₂FeGa ends, before relaxing and in one cell of its face, in Co₂FeGa, Co₂FeGa at 2.0 Å", "CaAg ends, before relaxing and in one cell of its face, in CaAg, CaAg at 2.3 Å", "the potential has no spin, and was given Ni in place of Co and Cr in place of Fe", "in the search, magnetic Co₂FeGa kept its bulk's structure throughout"], "other_endings": [], "bonding": "shortest distance across 2.69 Å (Ag–Fe, the film's atom first); contacts within 1.17 times their covalent radii and 0.7 Å of both atoms' shortest: Ag–Fe 4.4 per nm² at 2.69–2.70 Å, Ag–Co 8.9 per nm² at 2.69–2.82 Å, Ca–Ga 4.4 per nm² at 2.88–2.89 Å, Ca–Co 8.9 per nm² at 2.91–3.25 Å", "magnetism": ["bulk Co₂FeGa is ferromagnetic, with 1.2 µB on Co and 2.9 µB on Fe and 5.1 µB for each formula unit, which came lowest from 10 collinear starts in VASP's r²SCAN before it was relaxed, by 144 meV for each magnetic atom; longer and non-collinear orders weren't tried, and the real crystal's may differ", "in our DFT code's spheres, which differ from VASP's, its magnetic atoms nearest the interface have 1.5 to 1.6 µB on Co and 3.0 µB on Fe, against 1.6 µB on Co and 3.0 µB on Fe at the bare face; inside the slab they have 1.3 µB on Co and 3.0 µB on Fe", "with spins started as in the bulk, the joined cell has 65.2 µB, and its parts 66.0"], "moments_of_the_structures_atoms_bohr_magnetons": [1.64, 1.64, 3.09, -0.09, 1.39, 1.4, 2.94, -0.06, 1.32, 1.33, 2.95, -0.06, 1.33, 1.33, 2.94, -0.06, 1.42, 1.42, 2.95, -0.06, 1.6, 1.5, 3.01, -0.06, 1.64, 1.64, 3.09, -0.09, 1.39, 1.4, 2.94, -0.06, 1.32, 1.33, 2.95, -0.06, 1.33, 1.33, 2.94, -0.06, 1.42, 1.42, 2.95, -0.06, 1.59, 1.5, 3.01, -0.06, -0.01, -0.0, -0.0, -0.0, -0.01, -0.0, -0.01, -0.0, -0.04, 0.01, -0.01, -0.0, -0.0, -0.0, -0.01, -0.0, -0.01, -0.0, -0.04, 0.01], "structure": {"cell_A": [[3.997, 0.0, 0.0], [0.0, 11.306, 0.0], [0.0, 0.0, 35.84]], "symbols": "Co Co Fe Ga Co Co Fe Ga Co Co Fe Ga Co Co Fe Ga Co Co Fe Ga Co Co Fe Ga Co Co Fe Ga Co Co Fe Ga Co Co Fe Ga Co Co Fe Ga Co Co Fe Ga Co Co Fe Ga Ca Ag Ca Ag Ca Ag Ca Ag Ca Ag Ca Ag Ca Ag Ca Ag Ca Ag Ca Ag", "substrate_atoms": 48, "positions_from_the_learned_potential_A": [[0.0, 1.41, 7.13], [4.0, 4.24, 7.13], [2.0, 2.83, 7.13], [2.0, 0.0, 7.13], [2.0, 4.24, 9.13], [2.0, 1.41, 9.13], [0.0, 0.0, 9.13], [4.0, 2.83, 9.13], [4.0, 1.41, 11.13], [0.0, 4.24, 11.13], [2.0, 2.83, 11.13], [2.0, 0.0, 11.13], [2.0, 4.24, 13.13], [2.0, 1.41, 13.13], [0.0, 0.0, 13.13], [0.0, 2.83, 13.13], [0.0, 1.41, 15.13], [0.0, 4.24, 15.13], [2.0, 2.83, 15.13], [2.0, 0.0, 15.13], [2.0, 4.24, 17.13], [2.0, 1.41, 17.13], [0.0, 0.0, 17.13], [0.0, 2.83, 17.13], [0.0, 7.07, 7.13], [4.0, 9.89, 7.13], [2.0, 8.48, 7.13], [2.0, 5.65, 7.13], [2.0, 9.89, 9.13], [2.0, 7.07, 9.13], [0.0, 5.65, 9.13], [4.0, 8.48, 9.13], [4.0, 7.07, 11.13], [0.0, 9.89, 11.13], [2.0, 8.48, 11.13], [2.0, 5.65, 11.13], [2.0, 9.89, 13.13], [2.0, 7.07, 13.13], [0.0, 5.65, 13.13], [0.0, 8.48, 13.13], [0.0, 7.07, 15.13], [0.0, 9.89, 15.13], [2.0, 8.48, 15.13], [2.0, 5.65, 15.13], [2.0, 9.89, 17.13], [2.0, 7.07, 17.13], [0.0, 5.65, 17.13], [0.0, 8.48, 17.13], [1.02, 7.93, 28.71], [1.02, 11.11, 28.69], [3.02, 10.42, 26.47], [3.02, 7.24, 26.48], [1.02, 8.0, 24.17], [1.02, 11.19, 24.17], [3.1, 10.44, 21.86], [3.01, 7.18, 21.86], [1.08, 8.02, 19.71], [1.28, 11.21, 19.41], [3.01, 2.27, 28.71], [3.02, 5.45, 28.69], [1.02, 4.76, 26.47], [1.02, 1.59, 26.48], [3.02, 2.35, 24.17], [3.01, 5.53, 24.17], [0.94, 4.79, 21.86], [1.03, 1.52, 21.87], [2.96, 2.36, 19.72], [2.75, 5.55, 19.42]], "relaxed_positions_A": [[0.0, 1.41, 7.13], [4.0, 4.24, 7.13], [2.0, 2.83, 7.13], [2.0, 0.0, 7.13], [2.0, 4.24, 9.13], [2.0, 1.41, 9.13], [0.0, 0.0, 9.13], [4.0, 2.83, 9.13], [4.0, 1.41, 11.13], [0.0, 4.24, 11.13], [2.0, 2.83, 11.13], [2.0, 0.0, 11.13], [2.0, 4.24, 13.14], [2.0, 1.41, 13.14], [-0.0, -0.0, 13.12], [-0.0, 2.82, 13.12], [-0.01, 1.4, 15.12], [0.0, 4.24, 15.12], [2.0, 2.83, 15.16], [1.99, -0.01, 15.14], [2.05, 4.25, 17.23], [1.99, 1.38, 17.16], [-0.03, 0.0, 17.07], [0.04, 2.83, 17.08], [0.0, 7.07, 7.13], [4.0, 9.89, 7.13], [2.0, 8.48, 7.13], [2.0, 5.65, 7.13], [2.0, 9.89, 9.13], [2.0, 7.07, 9.13], [0.0, 5.65, 9.13], [4.0, 8.48, 9.13], [4.0, 7.07, 11.13], [0.0, 9.89, 11.13], [2.0, 8.48, 11.13], [2.0, 5.65, 11.13], [2.0, 9.89, 13.14], [2.0, 7.07, 13.14], [0.0, 5.65, 13.12], [0.0, 8.48, 13.12], [0.01, 7.06, 15.12], [-0.01, 9.9, 15.13], [1.99, 8.48, 15.16], [2.01, 5.64, 15.14], [1.95, 9.9, 17.23], [2.0, 7.03, 17.16], [0.04, 5.65, 17.06], [-0.04, 8.48, 17.09], [1.02, 7.99, 28.73], [1.02, 11.17, 28.72], [3.02, 10.48, 26.5], [3.02, 7.3, 26.5], [1.02, 8.06, 24.2], [1.02, 11.25, 24.2], [3.08, 10.47, 21.86], [3.0, 7.19, 21.89], [1.06, 8.04, 19.72], [1.23, 11.24, 19.45], [3.01, 2.34, 28.73], [3.02, 5.52, 28.72], [1.02, 4.83, 26.5], [1.02, 1.65, 26.5], [3.02, 2.41, 24.2], [3.01, 5.6, 24.2], [0.96, 4.82, 21.87], [1.03, 1.53, 21.89], [2.98, 2.39, 19.73], [2.79, 5.59, 19.45]], "largest_force_eV_per_A": 0.045}, "run_times": ["structure search with the learned potential PET-MAD and D3 (68 atoms): 118 s on 16 vCPUs (AMD EPYC).", "r²SCAN+rVV10 relaxation of a slab in our DFT code, 2 runs (48 to 68 atoms): 155 to 716 s each on 16 vCPUs (AMD EPYC, Intel Xeon).", "r²SCAN+rVV10 single point of a slab in our DFT code (68 atoms): 310 s on 60 vCPUs (AMD EPYC).", "r²SCAN+rVV10 single point of a slab in our DFT code (48 atoms): 97 s on 16 vCPUs (Intel Xeon).", "r²SCAN+rVV10 relaxation of a slab in our DFT code (20 atoms): 97 s on 16 vCPUs (Intel Xeon).", "r²SCAN+rVV10 single point of a slab in our DFT code (20 atoms): 64 s on 16 vCPUs (AMD EPYC)."]}